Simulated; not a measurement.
{"formula": "LaNi4Zn8", "space_group": "I4/mmm", "property": "optical response and colour of a metal", "method": {"name": "r²SCAN", "program": "dft", "known_error": "In our tests on 21 metals, its reflectance near 633 nm missed the measured one by 4 percentage points in the median, but by 19 to 28 in copper, TiN and AuAl₂, and in an earlier test by 38 in VN."}, "notes": ["The spectrum is that of independent particles, without local fields or spin–orbit coupling. The free electrons' damping isn't calculated, but taken as 0.1 eV. The transitions between bands are smeared by 0.1 eV, and their lifetimes, which would smooth peaks and dips, are left out.", "A reflectance is a flat surface's at normal incidence, and the colour is that of its mirror reflection in daylight. They and ε are means over polarisations. The film is free-standing and has that mean ε, and the sunlight is AM1.5G. The sphere is far smaller than the wavelength, and a value for a range is a mean over photon energy.", "r²SCAN misplaces the f levels of La, so the transitions from or to them are unreliable.", "The lowest plasmon is taken as the first energy at which ε₁ rises through zero with an ε₂ under 2, or under 5 if that zero is sharp. The strongest peak of energy loss can lie far higher. Over 8 eV ε₁ often grazes zero, so the plasmon can be many eV wide, and another zero could have counted. Its energy hasn't been tested against measurement."], "values": {"unscreened_plasma_energy_of_free_electrons_eV": 4.61, "least_unscreened_plasma_energy_over_polarisations_eV": 3.42, "polarisation_of_plasmon_and_onset": "across c", "lowest_plasmon_eV": 13.11, "interband_onset_eV": null, "reflectance_percent": {"450 nm": 55, "550 nm": 56, "633 nm": 56, "650 nm": 56}, "permittivity_at_633_nm": {"ε1": -3.0, "ε2": 19}, "interband_ε2": {"0.5 eV": 80, "0.75 eV": 45, "1 eV": 29, "1.25 eV": 20, "1.5 eV": 17, "2 eV": 18, "3 eV": 15, "5 eV": 7.1}, "plasmonic_quality_−ε1/ε2_at_633_nm": 0.16, "colour_CIELAB": {"L*": 80, "a*": 1, "b*": 1, "C*": 1}, "sunlight_absorbed_by_an_opaque_piece_percent": 36, "daylight_through_a_10_nm_film_percent": 26, "width_of_hyperbolic_range_eV": 0.0, "absorption_of_a_small_sphere_in_water_um2_per_um3": {"400 to 700 nm": 16, "700 to 1350 nm": 5.5}, "mean_interband_ε2_from_800_to_2500_nm": 34}, "structure": {"cell": {"a": 8.615, "c": 4.99}, "sites": [["La", "2a", 0, 0, 0], ["Ni", "8f", 0.25, 0.25, 0.25], ["Zn", "8i", 0.347, 0, 0], ["Zn", "8j", 0.2683, 0.5, 0]], "relaxed_in": "r²SCAN", "starting_structure": "a calculated one from the Alexandria database"}, "ground_state": {"method": "r²SCAN", "program": "dft", "energy_above_hull_meV_per_atom": 42, "magnetic_order": "none"}, "notes_on_the_results": {"notes": ["The free electrons' plasma energy is 4.61 eV (5.1 across c and 3.4 along c). The plasmon is given for light polarised across c, where the crystal conducts best. With the transitions between bands, the lowest plasmon lies at 13.11 eV, where that polarisation's ε₁ rises through zero and ε₂, with the free electrons' part, is 0.99.", "For light polarised across c, the ε₂ of the transitions between bands is already over 1 at 0.3 eV, the lowest energy that is looked at, so no onset is given. A clear window, in which it stays under 1 just above the plasmon, is looked for only where the plasmon lies under 5 eV.", "At 633 nm, by axis, ε is −6.7 + 20i across c and 4.4 + 16i along c. Depending on the polarisation, it reflects 61% across c and 47% along c, a contrast of 14 points.", "The absorption of a small sphere of it in water has no strong, clear peak between 0.5 and 5 eV, but rises to 76 μm² per μm³ by 5 eV. The sphere's plasmon needs ε₁ near −3.5 and a small ε₂.", "From 1.70 eV to 2.79 eV, ε₁ is negative for one polarisation and positive for another, and that is the widest of several such stretches. But to count as hyperbolic it has to be larger in size than ε₂ in both, and no such range is 0.05 eV wide. Within that stretch it comes nearest at 2.28 eV, where ε is −6.5 + 15i across c and 7.5 + 19i along c."]}, "run_times": {"this_property": ["r²SCAN single point with independent-particle optics (13 atoms, 320 k-points, 80-point k-mesh for the optics, 182 bands, k·p interpolation between the k-points): 1.9 min on 4 vCPUs (AMD EPYC)."]}}